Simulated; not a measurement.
{"formula": "Cs2BO3", "space_group": "P6_3/mmc", "property": "band gap", "method": {"name": "HSE06, without phonons or spin–orbit coupling", "program": "dft", "known_error": "We have no test on such magnets, and in our tests on 44 magnetic insulators of 3d metals HSE06 missed the measured gap by 0.7 eV on average."}, "notes": ["The least direct gap is taken within one spin.", "HSE06's band edges were sought on its k-mesh, at points where the ground state's bands lie at or near their edges, and where its own levels pointed to a narrower gap. So a place that symmetry doesn't fix is usually taken from those bands, and is only rough.", "Coordinates of k are in the reciprocal axes of the conventional cell.", "The remaining notes are on the crystal's structure and ground state.", "r²SCAN can choose the wrong magnetic order, or give one to a crystal that really has none."], "caution": "The crystal's structure or ground state is in some doubt; see the notes after the results.", "structure": {"cell": {"a": 6.447, "c": 7.572}, "sites": [["Cs", "2a", 0, 0, 0], ["Cs", "2c", "1/3", "2/3", 0.25], ["B", "2d", "1/3", "2/3", 0.75], ["O", "6h", 0.7885, 0.577, 0.25]], "relaxed_in": "r²SCAN", "starting_structure": "a calculated one from the Alexandria database"}, "values": {"band_gap_eV": 1.93, "gap_type": "indirect", "valence_top_at": "Γ", "conduction_bottom_at": "M", "least_direct_gap_eV": 2.0, "least_direct_gap_at": "near k = (0.33, 0.27, 0)", "sizes_of_the_largest_moments_within_atomic_spheres_μB": {"O": 0.23}}, "ground_state": {"method": "r²SCAN", "program": "dft", "energy_above_hull_meV_per_atom": 55, "band_gap_eV": 1.11, "magnetic_order": "ferromagnetic", "kind_of_order_is_decided_in_this_method": false}, "notes_on_the_results": {"notes": ["Both edges belong to the minority spin.", "The remaining notes are on the crystal's structure and ground state.", "The magnetic order is undecided, since the lowest states are too close to rank with confidence.", "The gap depends on the order: in r²SCAN and on the same k-points, another state, with opposed spins and no net moment, has a gap that is 0.08 eV wider."]}, "run_times": {"this_property": ["HSE06 single point with band energies (12 atoms, 48 k-points, bands at 6 k-points, spin-polarised): 30 s on 16 vCPUs (Intel Xeon)."]}}